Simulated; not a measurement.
{"formula": "NbBS", "space_group": "P-3m1", "property": "electric field gradients and quadrupole couplings", "method": {"name": "r²SCAN+rVV10", "program": "dft", "known_error": "In our tests on 74 crystals, 83 quadrupole couplings of various elements lay typically 10% from the measured ones, and within 25% four times in five, though small ones can be far off."}, "notes": ["The gradients are for atoms at rest. Vzz is the tensor's principal value of largest size. A coupling is the size of eQVzz/h, for the isotope's tabulated quadrupole moment Q (Stone, IAEA, INDC(NDS)-0833, 2021)."], "caution": "Some of these results are doubtful; see the notes after them.", "structure": {"cell": {"a": 3.202, "c": 9.526}, "sites": [["Nb", "2c", 0, 0, 0.1665], ["B", "2d", "1/3", "2/3", 0.0007], ["S", "2d", "1/3", "2/3", 0.6621]], "relaxed_in": "r²SCAN+rVV10", "starting_structure": "a calculated one from the Alexandria database"}, "values": {"sites": {"Nb": {"Vzz_1e21_V_per_m2": -3.91, "asymmetry": 0.0, "isotope": "93Nb", "quadrupole_coupling_size_MHz": 30.2, "highest_NQR_line_MHz": 5.04}, "B": {"Vzz_1e21_V_per_m2": -0.26, "asymmetry": 0.0, "Vzz_axis": "along c", "isotope": "11B", "quadrupole_coupling_size_MHz": 0.256, "highest_NQR_line_MHz": 0.128}, "S": {"Vzz_1e21_V_per_m2": -3.86, "asymmetry": 0.0, "isotope": "33S", "quadrupole_coupling_size_MHz": 6.48, "highest_NQR_line_MHz": 3.24}}}, "ground_state": {"method": "r²SCAN+rVV10", "program": "dft", "energy_above_hull_meV_per_atom": 18, "magnetic_order": "none"}, "notes_on_the_results": {"notes": ["By Löwdin's projections, B's p orbital along the axis of Vzz holds 0.94 electrons, and the two across it 0.83 each on average. These counts move charge from anions to cations, so they compare only between sites with like neighbours, and to about 0.03 electron. In our tests an imbalance of under 0.2 electron followed the gradient poorly.", "At Nb and S, a coarser mesh of k-points may change the gradient by up to a quarter, or by 0.04 × 10²¹ V/m² where it is small.", "The remaining notes are on the crystal's structure and ground state.", "The crystal's relaxation began in space group C2/m with 6 atoms in the primitive cell, and ended within 0.03 Å of the higher symmetry of space group P-3m1.", "The crystal lies 18 meV per atom above another structure of this formula, one from our own calculations in space group R3m."]}, "run_times": {"this_property": ["r²SCAN+rVV10 single point with electric field gradients, 2 runs (6 atoms): 10 s (2,400 k-points) and 17 s (4,500 k-points) on 16 vCPUs (AMD EPYC).", "r²SCAN+rVV10 single point (6 atoms, 1,125 k-points): 9 s on 16 vCPUs (AMD EPYC).", "Together these used 9.6 vCPU-minutes."]}}